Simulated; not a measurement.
{"formula": "PuI2Br", "space_group": "Immm", "property": "relaxed structure and formation energy", "method": {"name": "r²SCAN+rVV10", "program": "dft", "known_error": "On compounds of Pa to Cm in our tests, with or without rVV10, it missed over 50 measured formation enthalpies by 0.07 to 0.08 eV per atom and 147 volumes by 2.2% on average. Its competing phases and elements may have used any of our builds."}, "notes": ["A learned potential took the relaxation's first steps, and DFT finished it. No distortion of lower symmetry was looked for, except any that an order of spins or orbitals brings, so the crystal may be unstable against one.", "The values with spin–orbit coupling rest on a further run, with no atom moved and the spins started along c. All the others leave it out. With Pa to Cm we haven't tested the coupling's effect on the formation energy against measurement, and it can differ much between functionals and between programs.", "In our tests the cohesive energies of Th to Cm missed by up to 1 eV per atom.", "The density takes Pu's mass number as 244.", "Our list of phases has no other structure of this formula, so none was compared.", "A partly filled 5f shell has several states in r²SCAN, and a calculation can end in one that is up to 0.1 eV per atom above the lowest, with another gap and another ranking of the magnetic orders.", "The moments on plutonium are the spins alone, without the orbital moment, which opposes the spin and is usually as large or larger. The real moments on plutonium, and their order, may be quite different, or they may vanish. With five 5f electrons plutonium's real moment is about 1 μB at most, and with six it is zero, so a larger spin here doesn't mean a larger real moment.", "Plutonium has no stable isotope, so this crystal is radioactive.", "With spin–orbit coupling a gap in r²SCAN+rVV10 is usually too narrow, so it needn't be nearer the real one than the gap without.", "r²SCAN+rVV10 can choose the wrong magnetic order, or give one to a crystal that really has none."], "caution": "Some of these results are doubtful; see the notes after them.", "structure": {"cell": {"a": 4.457, "b": 5.747, "c": 12.916}, "sites": [["Pu", "2a", 0, 0, 0], ["I", "4j", 0.5, 0, 0.166], ["Br", "2d", 0.5, 0, 0.5]], "relaxed_in": "r²SCAN+rVV10", "before_relaxation": {"source": "a calculated one from the Alexandria database", "space_group": "C2/m", "cell": {"a": 16.46, "b": 4.478, "c": 5.706, "beta": 91.08}, "sites": [["Pu", "2a", 0, 0, 0], ["I", "4i", 0.37, 0, 0.9931], ["Br", "2c", 0, 0, 0.5]]}}, "values": {"formation_energy_eV_per_atom": -1.543, "energy_above_hull_meV_per_atom": 51, "cohesive_energy_eV_per_atom": 3.57, "band_gap_eV": 0.76, "gap_is_direct": false, "least_direct_gap_eV": 0.88, "density_g_per_cm3": 5.8, "volume_Å3_per_atom": 41.35, "magnetic_order": "ferromagnetic", "kind_of_order_is_decided_in_this_method": false, "net_moment_μB_per_formula_unit": 5.0, "formation_energy_with_spin_orbit_eV_per_atom": -1.51, "band_gap_with_spin_orbit_eV": 0.65, "dimensions_of_bonding": 2, "is_polar": false, "nearest_neighbours_Å": {"Pu–Br": 2.87, "Pu–I": 3.09}, "neighbours": {"Pu": "2 Br at 2.87 Å and 4 I at 3.09 Å [PuBr₂I₄ octahedron]", "I": "2 Pu at 3.09 Å (92° apart)", "Br": "2 Pu at 2.87 Å (180° apart)"}, "lowest_mixture_of_other_formulas": [{"formula": "PuI3", "space_group": "Cmcm", "share_of_atoms": 0.667, "formation_energy_eV_per_atom": -1.423, "structure_is_from": "the Materials Project"}, {"formula": "PuBr3", "space_group": "C2/m", "share_of_atoms": 0.333, "formation_energy_eV_per_atom": -1.936, "structure_is_from": "the Materials Project"}], "energy_above_that_mixture_meV_per_atom": 51}, "notes_on_the_results": {"notes": ["The hull is built from a list of measured and predicted phases of these elements, in the same method. Most of those were relaxed by a learned potential and then loosely by DFT, which in a few left the potential's cell as it was. Where a further search of such a phase's structure and magnetic order ended lower and lowers the hull, that result counts.", "The crystal's relaxation moved far from the starting structure.", "The crystal's relaxation began in space group C2/m with 4 atoms in the primitive cell, and ended within 0.03 Å of the higher symmetry of space group Immm.", "Through its 4 I and 2 Br, Pu shares edges with 2 Pu, and corners with 2 Pu (Pu–Br–Pu 180°).", "The strongest bonds, judged by their lengths, form layers, and the shortest contact between those is I–I at 4.23 Å.", "The formation energy is relative to distorted δ-Pu (not its usual form, antiferromagnetic in r²SCAN+rVV10, unlike the real metal), solid I₂ and solid Br₂.", "The magnetic order is undecided, since the lowest states are too close to rank with confidence.", "The gap depends on the order: in r²SCAN+rVV10 and on the same k-points, another state, with opposed spins and no net moment, has a gap that is 0.05 eV wider.", "The band gap is indirect, from Γ to the zone-boundary point k = (0.5, 0.5, 0). Both edges of the gap belong to the majority spin. The least direct gap within one spin lies at the zone-boundary point k = (0.5, 0.5, 0). r²SCAN puts the filled 5f levels of plutonium too high and the empty ones too low, so the real gap may be much wider than r²SCAN's, as it was by 1.5 to 2 eV in our tests of three dioxides. Here k is in the reciprocal axes of the conventional cell.", "Spin–orbit coupling changes the gap by at most a third, and on average narrows the direct gaps by under a third of the least one, so the bands are taken not to be inverted by it."]}, "run_times": {"relaxation_and_ground_state": ["The learned potential PET-OMat, first guess at the structure, which DFT may not use (4 atoms): 5 s on 4 vCPUs (AMD EPYC).", "r²SCAN+rVV10 single point, 13 runs (spin-polarised): from 41 s (8 atoms, 64 k-points, light settings) to 98 s (8 atoms, 60 k-points, light settings) on 4 vCPUs (Intel Xeon), summing to 14 min.", "r²SCAN+rVV10 single point, 7 runs (spin-polarised): from 12 s (8 atoms, 60 k-points, light settings) to 8.1 min (16 atoms, 60 k-points) on 16 vCPUs (Intel Xeon), summing to 11 min.", "r²SCAN+rVV10 relaxation, 7 runs (spin-polarised): from 22 s (4 atoms, 243 k-points, 2 steps) to 3.8 min (4 atoms, 80 k-points, 24 steps) on 16 vCPUs, summing to 12 min.", "r²SCAN+rVV10 relaxation, 4 runs (16 atoms, spin-polarised): from 12 min (84 k-points, 4 steps) to 38 min (32 k-points, 12 steps) on 32 vCPUs, summing to 77 min.", "r²SCAN+rVV10 relaxation, with its SCF unconverged, 3 runs (16 atoms, spin-polarised): from 3.1 min (30 k-points) to 17 min (84 k-points, 3 steps) on 16 vCPUs (Intel Xeon), summing to 36 min.", "r²SCAN+rVV10 single point with band energies, 2 runs (4 atoms, 336 k-points, spin-polarised): 30 s (bands at 13 k-points) and 46 s (bands at 219 k-points) on 16 vCPUs (Intel Xeon).", "r²SCAN+rVV10 single point with band energies (4 atoms, 72 k-points, bands at 17 k-points, spin-polarised): 87 s on 4 vCPUs (Intel Xeon).", "r²SCAN+rVV10+SOC single point with band energies, 2 runs (4 atoms, 72 k-points): 25 s (bands at 17 k-points) and 56 s (with a search for the band edges over many further k-points) on 16 vCPUs (AMD EPYC).", "Together these used 58 vCPU-hours."]}}